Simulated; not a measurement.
{"formula": "Bi2MnPd3O8", "space_group": "P-1", "property": "magnetic ground state among collinear orders", "method": {"name": "r²SCAN+U (U = 1.7 eV on Mn)", "program": "dft", "known_error": "On oxides and halides with a U in our tests, it told rightly whether a magnet has a net moment or is an antiferromagnet in 158 of 184, missed measured ordered moments by 0.3 μB on average, and gave an order to 10 of 11 that really have none. Its competing phases and elements may have used one too. Put on one zero, their energies agreed within 0.13 meV per atom in nine of ten, but about one magnetic run in fifty ended in another state."}, "notes": ["The moments are spins alone, and a site's is that within a sphere whose radius is about 0.4 of its atom's shortest bond.", "A label such as O2 counts that element's sites, in the structure's order.", "The values with spin–orbit coupling rest on a further run, with no atom moved and the spins started along c. All the others leave it out.", "The polarisation is averaged over about 0.1 eV.", "Moments that are too large can reverse the polarisation's sign, as they do in iron."], "caution": "Some of these results are doubtful; see the notes after them.", "structure": {"cell": {"a": 5.608, "b": 6.016, "c": 6.442, "alpha": 114.08, "beta": 96.77, "gamma": 110.76}, "sites": [["Bi", "2i", 0.3554, 0.7413, 0.6474], ["Mn", "1a", 0, 0, 0], ["Pd", "1b", 0, 0, 0.5], ["Pd", "1c", 0, 0.5, 0], ["Pd", "1e", 0.5, 0.5, 0], ["O", "2i", 0.0226, 0.3732, 0.2484], ["O", "2i", 0.1316, 0.8971, 0.2201], ["O", "2i", 0.3397, 0.3593, 0.6462], ["O", "2i", 0.364, 0.1455, 0.9947]], "relaxed_in": "r²SCAN+U (U = 1.7 eV on Mn)", "starting_structure": "a guess, made by putting other elements into another crystal's structure, and relaxing or resizing it with learned potentials"}, "values": {"magnetic_order": "ferromagnetic", "kind_of_order_is_decided_in_this_method": true, "net_moment_μB_per_formula_unit": 3.48, "magnetisation_T": 0.23, "site_moments_μB": {"Mn": 3.16, "O2": -0.04, "O4": -0.03}, "spin_polarisation_at_fermi_level_percent": 64, "with_spin_orbit": {"sizes_of_spin_moments_μB": {"Mn": 3.13}, "net_spin_moment_μB_per_formula_unit": 3.39}, "without_it_on_the_same_k_points": {"sizes_of_spin_moments_μB": {"Mn": 3.13}, "net_spin_moment_μB_per_formula_unit": 3.4}, "list_of_orders": [{"order": "parallel spins", "energy_meV_per_magnetic_atom": 0}, {"order": "spins opposed in half of the Mn–Mn pairs at 5.61 Å, none at 6.02 Å and half at 6.44 Å", "energy_meV_per_magnetic_atom": 9.7}, {"order": "spins opposed in all of the Mn–Mn pairs at 5.61 Å, all at 6.02 Å and all at 6.44 Å", "energy_meV_per_magnetic_atom": 15.0}, {"order": "spins opposed in all of the Mn–Mn pairs at 5.61 Å, none at 6.02 Å and all at 6.44 Å", "energy_meV_per_magnetic_atom": 18.7}]}, "ground_state": {"method": "r²SCAN+U", "program": "dft", "energy_above_hull_meV_per_atom": 0}, "notes_on_the_results": {"notes": ["By their coarse meshes of k-points, the list's energies can be several meV off.", "This is the lowest state found from 13 collinear starts. The list's distances and energies, per Mn, are from rougher runs with fewer k-points, on the structure relaxed from parallel spins. With the two compared states relaxed and with the full k-points, the best other state lies 10.4 meV per Mn higher. The list leaves out further states, from +26 up.", "The electrons with a U may settle in several states, and this is the lowest that a search found in this cell.", "The ground state's Fermi level lies about 0.4 eV below a gap of about 0.4 eV, with 1 hole between them for every 14 atoms. It isn't a half-metal: the minority spin has a gap of 0.43 eV, but the Fermi level lies 0.28 eV below it.", "The crystal comes out as a metal with its U, which suits insulators: a U favours moments, and an order of charges or orbitals that would open a gap can be missed."]}}